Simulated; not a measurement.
{"step": "TiCp(NH)Cl3* → TiCp(NH)Cl2* + Cl*", "abbreviations": {"Cp": "cyclopentadienyl, C5H5"}, "face": "TiN(100)", "about": "Part of a network of reactions for the thermal atomic layer deposition of TiN on itself. The slab was cut from the crystal at rev-vdW-DF2's lattice (a = 4.230 Å), and is 6.4 Å thick, with its lowest 50% of atoms held and N and Ti outermost. In rev-vdW-DF2 it had the lowest surface energy of 6 endings with the film's own formula, of 6 low-index faces that aren't polar, each in its smallest cell. In rev-vdW-DF2's tests of this slab with Cl, CO and an adatom, a finer k-mesh than the energies' moved an energy of adsorption by up to 0.03 eV (1.4%), a wider cell (where the site was the same) by 0.010 eV (0.5%), and more held layers by 0.12 eV (6.2%), where the percentages are of those energies' mean size. Its low work function can bring the program's warning of density in the vacuum, but 7.5 Å more vacuum moved the energies of NH₃, NH₂ and Br by under 0.001 eV (0.1% of their binding). Vibrations are taken on a rigid slab, so by the reduced mass the stretch of a bond to one of its N, other than H's, can be a quarter or more too low.", "method": "Plane-wave PAW DFT in our DFT code. rev-vdW-DF2 made the structures and vibrations, from starts that learned potentials proposed, and r²SCAN+rVV10, optB88-vdW and RPBE are single points on those structures. optB88-vdW is close kin to rev-vdW-DF2, so their agreement shows little, and RPBE has no dispersion, so it binds large fragments too weakly. A star marks what is adsorbed. Each fragment is alone in its cell on a clean face, where a film that grows is crowded and rough. Energies are electronic, with no zero-point energy unless they say so. The slab is Ti60N60, with its lowest 60 atoms held, in a cell of 1.34 nm² by 25 Å, with a dipole correction. Its k-mesh is 2×2 shifted for structures and 2×2 shifted for energies, which are extrapolated from a Gaussian smearing of 0.2 eV. Each energy had a search for lower electronic states. rev-vdW-DF2's also tested for a magnet, and the other methods have spin only where it found one. Wavenumbers are with the slab held still, so by the reduced mass the stretch of a bond to one of its atoms is too low, by up to about half where that atom is much the lighter. Reactants and products are each at their lowest found, and apart, from runs that aren't among those timed here. Atoms count as bonded within 1.22 times the sum of their covalent radii plus 0.1 Å, and hollows of different stacking aren't told apart.", "search": "The learned potential PET-MAD began 18 scans and 40 guesses with the bonds half made, and refined the lowest, which it also tried at 24 other places. Another learned potential climbed from 32 copies of the lowest tops. DFT tried 3 of the lowest paths, and a lower one may exist. Moves between sites and conformers are taken to be faster than the step. One calculator jumped between all these structures, which is the likely cause of any warning on its trajectory's energy.", "known_errors": ["Against 15 barriers of small molecules on Ru, Rh, Ir and NiAl, derived from measurements (three are those of functionals that match molecular beams, one of them RPBE), the mean absolute error was 0.41 eV (46% of the mean size) in rev-vdW-DF2, 0.50 (55%) in r²SCAN+rVV10, 0.35 (39%) in optB88-vdW and 0.16 (18%) in RPBE. On average rev-vdW-DF2 put the 7 from the gas 0.56 eV (77%) too low, the 5 splittings on the surface 0.29 eV (31%) too low and the 3 recombinations 0.28 eV (22%) too high. In rev-vdW-DF2, 29 differences between them of over 0.2 eV (0.87 on average) were 58% off, and 86% had the right sign. So rev-vdW-DF2 missed our pass mark (0.2 eV and 25%, with differences under 50% off and 85% right in sign). RPBE met it. Trends between faces are barely tested. No measured case had a halogen, a precursor or a large ligand, or was on Mo or a silicide.", "In all 26 whole reactions that were checked against tabulated enthalpies (of metal halides, carbonyls and RuO₄), all four methods put the way from the gaseous precursor to the film too far uphill, by a mean 1.6 to 1.9 eV a molecule (47% to 57% of the mean size). Their spread doesn't show this error, and how it's shared among the steps is unknown.", "A random 162 steps were searched again on PET-MAD alone, about three times as hard and from another seed. In rev-vdW-DF2 its top was over 0.1 eV lower (about 14% of a typical barrier) in 24, and that much higher in 11. Only 10 of the lower ones were converged saddles that lead to the products, and those were at most 0.5 eV lower.", "As a test of the program alone, VASP made r²SCAN+rVV10 single points on the same structures for 1099 steps of smaller fragments without spin. Its barriers differed from our DFT code's by a mean 0.004 eV (0.6% of their mean size), and by at most 0.03."], "outcome": "The top is a saddle that was converged on DFT's forces, with a negative curvature along its mode. DFT relaxations from its two sides gave the structures before and after it. Those could stop at 0.05 eV/Å, so either may be a shelf and no true minimum.", "top_above_the_reactants_eV": {"rev-vdW-DF2": 0.5, "r²SCAN+rVV10": 0.55, "optB88-vdW": 0.5, "RPBE": 0.32, "range": "0.23 eV, 49% of their mean size (0.05 eV without RPBE)"}, "reaction_energy_eV": {"r²SCAN+rVV10": 0.15, "optB88-vdW": 0.13, "RPBE": -0.27, "signs": "differ, but only by RPBE's"}, "rates": {"about": "By transition-state theory, at kT/h over the highest in free energy of the top and the two sides, with no tunnelling, diffusion or count of equivalent paths. Where two fragments meet, a constant is per site, and is to be multiplied by both coverages. The adsorbate's atoms vibrate harmonically on a rigid slab, with imaginary modes and those under 50 cm⁻¹ raised to that, which understates the entropy of what is loosely bound.", "°C": [200, 300, 400], "forward": {"rev-vdW-DF2_zero_point_change_to_the_top_eV": -0.02, "rev-vdW-DF2_prefactor_over_the_top_at_300_°C_per_s": "1.2e+13", "log10_rate_constant_per_s": {"rev-vdW-DF2": [7.9, 8.8, 9.5], "r²SCAN+rVV10": [7.4, 8.4, 9.1], "optB88-vdW": [7.9, 8.8, 9.5], "RPBE": [9.8, 10.4, 10.8], "range": [2.4, 2.0, 1.7], "range_without_RPBE": [0.5, 0.4, 0.4]}}, "backward": {"rev-vdW-DF2_zero_point_change_to_the_top_eV": 0.0, "rev-vdW-DF2_prefactor_over_the_top_at_300_°C_per_s": "9.8e+11", "log10_rate_constant_per_s": {"rev-vdW-DF2": [8.2, 8.8, 9.3], "r²SCAN+rVV10": [7.8, 8.5, 9.0], "optB88-vdW": [8.1, 8.8, 9.3], "RPBE": [5.7, 6.8, 7.5], "range": [2.5, 2.0, 1.8], "range_without_RPBE": [0.4, 0.3, 0.3]}}}, "in_rev-vdW-DF2": {"apart": {"TiCp(NH)Cl3*": "Ti to 1 Ti; Cl to 1 Ti (×3); N to 1 Ti", "TiCp(NH)Cl2*": "Ti to 1 Ti; Cl to 1 Ti (×2); N to 1 Ti", "Cl*": "Cl to 1 Ti"}, "along_the_path": {"before": {"eV_against_the_top_on_the_structures_mesh": -0.49, "parting_Ti1–Cl12_Å": 2.62, "bonded": "Ti to 1 Ti; Cl to 1 Ti (×3); N to 1 Ti"}, "top": {"eV_against_the_top_on_the_structures_mesh": 0.0, "parting_Ti1–Cl12_Å": 4.27, "bonded": "Ti to 1 Ti; Cl to 2 Ti; Cl to 1 Ti (×2); N to 1 Ti"}, "after": {"eV_against_the_top_on_the_structures_mesh": -0.39, "parting_Ti1–Cl12_Å": 5.67, "bonded": "Ti to 1 Ti; Cl to 1 Ti (×3); N to 1 Ti"}}, "at_the_top": {"bonds_to_the_slab_Å": {"Ti1–Ti(s)": [3.31], "Cl12–Ti(s)": [2.66, 2.81], "Cl13–Ti(s)": [2.57], "Cl14–Ti(s)": [2.54], "N15–Ti(s)": [2.13]}, "own_bonds_Å": {"Ti1–C2": 2.36, "Ti1–C4": 2.39, "C2–C4": 1.42, "Ti1–C6": 2.39, "C4–C6": 1.41, "Ti1–C8": 2.37, "C6–C8": 1.42, "Ti1–C10": 2.37, "C2–C10": 1.42, "C8–C10": 1.42, "Ti1–Cl13": 2.39, "Ti1–Cl14": 2.38, "Ti1–N15": 1.79}, "bader_charge_e": -1.41, "bader_charges_e": {"Ti1": 1.82, "C4": -0.12, "C6": -0.13, "C8": -0.13, "C10": -0.11, "Cl12": -0.71, "Cl13": -0.66, "Cl14": -0.65, "N15": -1.23}, "work_function_eV": {"clean": 3.18, "with_it": 3.68}, "d_band_centre_of_the_bonded_atoms_when_clean_eV": 0.79, "largest_move_of_a_slab_atom_Å": 0.18, "wavenumbers_cm-1": "48i 36 44 52 78 91 101 115 132 139 191 206 213 217 252 263 299 344 365 435 541 595 604 727 769 804 811 823 832 833 902 904 1007 1018 1058 1058 1132 1253 1365 1369 1428 1441 3137 3139 3151 3155 3164 3409", "structure_Å": "Ti1 0.00 0.00 3.11; C2 -1.33 -0.07 5.06; H3 -2.39 0.14 4.95; C4 -0.32 0.91 5.30; H5 -0.47 1.98 5.39; C6 0.93 0.25 5.30; H7 1.90 0.72 5.39; C8 0.69 -1.14 5.07; H9 1.45 -1.91 4.98; C10 -0.71 -1.33 4.94; H11 -1.20 -2.28 4.75; Cl12 2.81 3.11 2.27; Cl13 -1.18 1.99 2.52; Cl14 2.27 -0.31 2.48; N15 -0.84 -1.25 2.14; H16 -1.40 -2.09 2.33; Ti(s) -0.68 -0.99 0.03; Ti(s) 1.55 2.66 -0.03; Ti(s) 4.37 3.36 -0.06; Ti(s) -1.38 1.93 -0.05; Ti(s) 2.23 -0.27 -0.06"}}, "notes": ["Whatever has over nine atoms other than H is in a wider cell than the rest. Each energy is taken against its own cell's clean slab."], "run_times": ["a search for a fragment's poses with the learned potential PET-MAD (136 atoms): 1,203 s on 16 vCPUs (Intel Xeon).", "a search for a step's saddles with the learned potential PET-MAD (136 atoms): 1,422 s on 16 vCPUs (Intel Xeon).", "rev-vdW-DF2 search for a saddle and its ends in our DFT code, with the learned potential PET-MAD choosing the steps (136 atoms): 3,202 s on 16 vCPUs (Intel Xeon).", "rev-vdW-DF2 relaxation of a slab in our DFT code (120 atoms): 53 s on 16 vCPUs (AMD EPYC).", "rev-vdW-DF2 single point on a slab in our DFT code, with a search for lower electronic states, 3 runs (120 to 136 atoms): 85 to 949 s each on 16 vCPUs (AMD EPYC, Intel Xeon).", "r²SCAN+rVV10 single point on a slab in our DFT code, with a search for lower electronic states, 2 runs (120 to 136 atoms): 251 to 297 s each on 16 vCPUs (AMD EPYC, Intel Xeon).", "optB88-vdW single point on a slab in our DFT code, with a search for lower electronic states, 2 runs (120 to 136 atoms): 63 to 79 s each on 16 vCPUs (AMD EPYC).", "RPBE single point on a slab in our DFT code, with a search for lower electronic states, 2 runs (120 to 136 atoms): 45 to 52 s each on 16 vCPUs (AMD EPYC, Intel Xeon).", "searches for saddles and their ends with a learned potential, and not DFT (136 atoms): 26 s on one shared H100.", "rev-vdW-DF2 force constants of an adsorbate by finite differences in our DFT code, 3 runs (136 atoms): 673 to 2,432 s each on 16 vCPUs (AMD EPYC, Intel Xeon)."]}